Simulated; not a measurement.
{"formula": "LiFePO4", "space_group": "Pnma", "property": "lattice thermal conductivity", "of": {"temperature_K": 600}, "method": {"name": "the phonons' Boltzmann equation with three-phonon, four-phonon and isotope scattering but none by spins, and wave-like tunnelling between branches, on forces from r²SCAN+U", "program": "The DFT code, phono3py 4.13 and FourPhonon 1.3, with our own scripts for the force constants", "known_error": "In our tests near 300 K, some in PBEsol, crystals that were too anharmonic for this method or had imaginary modes came out at 0.3 to 4 times the measured value."}, "notes": ["The forces are those of the antiferromagnetic state that was calculated, at 0 K. Heat that the spins carry is left out, and so is their scattering of phonons. That scattering would lower the lattice's part, above all where the spins are disordered. In our test at 300 K, MnF₂, MnO and MnTe, and NiO and Fe₂O₃ with a U, came out at 0.7 to 1.4 times their measured conductivities, but Cr₂O₃ at 3.4 times.", "An element's sites are numbered in the order in which the structure lists them.", "Wavevectors q are in the reciprocal axes of the conventional cell.", "The remaining notes are on the crystal's structure and ground state.", "In our tests on oxides, the gap in r²SCAN with a U missed measured ones by 0.5 eV on average, and was about as often too wide as too narrow.", "r²SCAN+U can choose the wrong magnetic order, or give one to a crystal that really has none."], "caution": "Some of these results are doubtful; see the notes after them.", "structure": {"cell": {"a": 10.318, "b": 6.01, "c": 4.688}, "sites": [["Li", "4a", 0, 0, 0], ["Fe", "4c", 0.2186, 0.25, 0.4717], ["P", "4c", 0.4063, 0.25, 0.9169], ["O", "4c", 0.044, 0.25, 0.7102], ["O", "4c", 0.4051, 0.25, 0.2419], ["O", "8d", 0.1651, 0.5462, 0.2844]], "relaxed_in": "r²SCAN+U (U = 2.5 eV on Fe)", "starting_structure": "a measured one from the Crystallography Open Database"}, "values": {"conductivity_W_per_m_K": null}, "ground_state": {"method": "r²SCAN+U", "program": "dft", "energy_above_hull_meV_per_atom": 0, "magnetic_order": "antiferromagnetic"}, "notes_on_the_results": {"notes": ["The conductivity isn't settled, since at 600 K the calculated widths of its phonons are on average 11.4% of their frequencies, and we trust this perturbation theory only up to 8%. Without four-phonon scattering, whose calculated rates are unsure once they are so high, the mean width would be 5.8%. The fitted force constants give no imaginary phonon.", "The solution itself came to 1.94 W/(m K), as a mean over directions. That and the figures below may be far off, and count as no values. In our tests, crystals that were too anharmonic mostly came out at 0.4 to 0.9 times their measured conductivities, but CuI at 4 times. The force constants were fitted to the forces in 50 randomly displaced supercells, with Born charges found by perturbation theory with PBEsol+U, on the crystal as relaxed in that, with a U of 3.5 eV on Fe.", "By direction, the solution came to 1.52 W/(m K) along a, 2.40 along b and 1.90 along c.", "The heat capacity is 3.52 MJ/(m³ K). In displacements as large as classical thermal motion's, the cubic forces are 19% of the harmonic ones. The strongest bonds set that figure, which says little of a loosely held atom. Over all the modes, most of which carry little heat, the phonons' widths are on average 11.4% of their frequencies, and would be 5.8% without four-phonon scattering. Four-phonon collisions make 21% of the scattering of those that carry the heat.", "Half of the heat is carried by phonons below 86 cm⁻¹, and nine tenths below 956, in a spectrum that reaches 1161 and whose widest gap runs from 647 to 930. Half is carried by free paths of over 5.0 nm, in modes that hold 0.98% of the heat capacity. Half is carried by phonons that are faster than 3.3 km/s, and half by those that live longer than 1.4 ps. These medians follow whichever modes still carry the heat, so more scattering can raise them.", "By frequency, in steps of 200 cm⁻¹ from zero, the shares of the heat are 83, 4, 2, 0, 3 and 8%. By branch, counted from the lowest at each wavevector, the first 6 carry 17, 31, 15, 6, 6 and 2%, and the other 78 together 23%.", "These are the 8 modes with the largest shares of the heat on this mesh of 189 wavevectors, each with its number of equivalent wavevectors, its frequency, speed and lifetime, and their joint share: branch 2 at q = (0, 1/7, 1/9), ×4, 49 cm⁻¹, 4.2 km/s, 8.7 ps, 5.2%; branch 3 at q = (0, 1/7, 0), ×2, 58 cm⁻¹, 7.0 km/s, 4.5 ps, 4.1%; branch 2 at q = (1/3, 0, 1/9), ×4, 50 cm⁻¹, 3.6 km/s, 6.7 ps, 3.7%; branch 2 at q = (1/3, 1/7, 1/9), ×8, 62 cm⁻¹, 3.9 km/s, 2.8 ps, 3.0%; branch 3 at q = (0, 0, 1/9), ×2, 55 cm⁻¹, 6.7 km/s, 3.6 ps, 3.0%; branch 2 at q = (1/3, 1/7, 0), ×4, 49 cm⁻¹, 3.5 km/s, 4.8 ps, 2.5%; branch 2 at q = (0, 1/7, 0), ×2, 29 cm⁻¹, 3.8 km/s, 8.8 ps, 2.3%; branch 1 at q = (1/3, 1/7, 1/9), ×8, 55 cm⁻¹, 3.4 km/s, 2.7 ps, 2.2%. The modes nearest Γ also stand for the longer waves that the mesh misses, so their shares, and those of the lowest frequencies, depend on the mesh. The four-phonon rates are sampled at random, so the lifetime and share of a mode that is scattered mostly that way can be far off.", "It would be 27% higher without four-phonon scattering, the same with one isotope of each element, and the same by relaxation times. Tunnelling between modes gives 34% of it, or 0.66 W/(m K), which is left out of the shares of the heat above. Our own correction for the longest sound waves, which phono3py's mesh samples poorly, gives 9% of the conductivity. In grains of 100 nm, whose walls scatter every phonon, it is 1.82 W/(m K), or 94% as much. That includes 0.66 W/(m K) of tunnelling, which was calculated again with the walls' scattering added to the modes' widths. Of the heat in those grains, tunnelling aside, half is carried below 93 cm⁻¹ and nine tenths below 973, and the lowest three branches carry 60%. With tunnelling, the conductivity within such a grain is 1.45 W/(m K) along a, 2.24 along b and 1.77 along c. Tunnelling isn't calculated again for the mean values without four-phonon scattering and with one isotope of each element, but is held at 0.66 W/(m K).", "By the fitted force constants, the lowest optical mode at Γ is 85 cm⁻¹, moving the atoms mostly along b, with 46% of its kinetic energy on O (29% on O3), 25% on P and 21% on Fe; and the lowest mode of the waves that double the cell, at q = (1/2, 0, 0), is 54 cm⁻¹, moving the atoms mostly along b, with 41% of its kinetic energy on O (23% on O3), 34% on Fe and 21% on P. A mode can be low because its atoms are heavy, so these shares needn't show which atom is held most loosely.", "At 600 K its phonons are strongly damped. Heat then also shifts their frequencies, which is left out, and can change the value by a third or more.", "A separate calculation of its harmonic spectrum, by frozen waves, found no imaginary mode at its own wavevectors."]}, "run_times": {"this_property": ["Drawing of randomly displaced supercells: 2 s on 4 vCPUs (Intel Xeon).", "r²SCAN+U single point, 45 runs (spin-polarised): from 26 s (112 atoms, 2 k-points) to 2.2 min (140 atoms, 4 k-points) on 16 vCPUs, summing to 46 min.", "r²SCAN+U single point (84 atoms, 2×2×2 k-mesh, spin-polarised): 2.8 min on 4 vCPUs (Intel Xeon Platinum 8488C).", "r²SCAN+U single point, 8 runs (spin-polarised): from 4 s (140 atoms, 2 k-points) to 12 s (112 atoms, 2×2×2 k-mesh) on one H100 GPU, summing to 43 s.", "PBEsol+U single point, 3 runs (28 atoms, spin-polarised): from 21 s (36 k-points) to 1.7 min (140 k-points) on 4 vCPUs (Intel Xeon), summing to 2.6 min.", "PBEsol+U search for the lowest filling of the orbitals (28 atoms, 12 k-points, spin-polarised, light settings): 56 s on 4 vCPUs (Intel Xeon Platinum 8259CL).", "PBEsol+U relaxation (28 atoms, 36 k-points, spin-polarised, 6 steps): 23 s on 16 vCPUs (AMD EPYC).", "PBEsol+U single point with band energies, 2 runs (28 atoms, 140 k-points, spin-polarised): 31 s (bands at 15 k-points) and 54 s (bands at 73 k-points) on 16 vCPUs (AMD EPYC).", "PBEsol+U DFPT permittivity and Born charges with their ground state (28 atoms, 36 k-points, spin-polarised): 4.0 min on 16 vCPUs (AMD EPYC).", "phono3py and FourPhonon, phonon Boltzmann transport with three-phonon scattering and randomly sampled four-phonon processes, after a fit of force constants to given forces (28 atoms, 189 three-phonon q-points): 4.2 min on 16 vCPUs (AMD EPYC).", "Together these used 15 vCPU-hours and 43 s of an H100."]}}